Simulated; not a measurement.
{"formula": "TlCaSeI", "space_group": "R3m", "property": "band gap", "method": {"name": "HSE06, without phonons or spin–orbit coupling, but for the values that name the coupling", "program": "dft", "known_error": "In our tests on ten halides of Tl or Pb, HSE06 without spin–orbit coupling missed the measured gap by 0.3 eV on average, either way."}, "notes": ["The change that spin–orbit coupling makes to the gap is from HSE06 made self-consistent with it.", "In our tests on five halides of Tl or Pb, HSE06's gap with the coupling was 0.4 to 1.0 eV narrower than the measured one.", "Coordinates of k are in the reciprocal axes of the conventional cell."], "values": {"band_gap_eV": 2.76, "gap_type": "indirect", "valence_top_at": "zone-boundary point k = (0, 0, 1.5)", "conduction_bottom_at": "zone-boundary point k = (0.5, 0, 0.5)", "least_direct_gap_eV": 3.11, "least_direct_gap_at": "zone-boundary point k = (0, 0, 1.5)", "band_gap_with_spin_orbit_eV": 2.47, "least_direct_gap_with_spin_orbit_eV": 2.87}, "structure": {"cell": {"a": 4.319, "c": 24.822}, "sites": [["Tl", "3a", 0, 0, 0], ["Ca", "3a", 0, 0, 0.1965], ["Se", "3a", 0, 0, 0.5898], ["I", "3a", 0, 0, 0.783]], "relaxed_in": "r²SCAN+rVV10", "starting_structure": "a calculated one from the Alexandria database"}, "ground_state": {"method": "r²SCAN+rVV10", "program": "dft", "energy_above_hull_meV_per_atom": 79, "band_gap_eV": 2.41, "band_gap_with_spin_orbit_eV": 2.09, "magnetic_order": "none"}, "run_times": {"this_property": ["HSE06 single point with band energies, 2 runs (4 atoms): 11 s (32 k-points, bands at 2 k-points) and 20 s (81 k-points, bands at 4 k-points) on 16 vCPUs (Intel Xeon).", "HSE06+SOC single point with band energies (4 atoms, 32 k-points, bands at 2 k-points): 1.8 min on 16 vCPUs (Intel Xeon).", "Together these used 37 vCPU-minutes."]}}